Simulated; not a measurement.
{"formula": "BaPd3In2", "space_group": "Cmcm", "property": "relaxed structure and formation energy", "method": {"name": "r²SCAN", "program": "dft", "known_error": "On alloys and other crystals with few anions or none in our tests, it missed measured formation enthalpies by 0.05 eV per atom and volumes by 1.5% on average. Its competing phases and elements may have used any of our builds. Put on one zero, their energies agreed within 0.13 meV per atom in nine of ten, but about one magnetic run in fifty ended in another state."}, "notes": ["A learned potential took the relaxation's first steps, and DFT finished it. No distortion of lower symmetry was looked for, except any that an order of spins or orbitals brings, so the crystal may be unstable against one.", "The hull is built from a list of measured and predicted phases of these elements, in the same method. Most of those were relaxed by a learned potential and then loosely by DFT, which in a few left the potential's cell as it was.", "In our tests the cohesive energies of 22 transition metals missed by 0.4 eV per atom on average, and a compound carries its elements' errors in proportion.", "The states at the Fermi level are averaged over about 0.1 eV.", "A label such as Pd1 counts that element's sites, in the structure's order.", "The formation energy is relative to bcc Ba, fcc Pd (ferromagnetic in r²SCAN, unlike the real metal; the moments lower that metal by about 10 meV per Pd atom) and tetragonal In."], "structure": {"cell": {"a": 10.904, "b": 8.739, "c": 5.898}, "sites": [["Ba", "4c", 0, 0.1918, 0.25], ["Pd", "4c", 0, 0.5749, 0.25], ["Pd", "8g", 0.1974, 0.7706, 0.25], ["In", "8e", 0.294, 0, 0]], "relaxed_in": "r²SCAN", "before_relaxation": {"source": "a calculated one from the Alexandria database", "space_group": "Cmcm", "cell": {"a": 10.938, "b": 8.749, "c": 6.037}, "sites": [["Ba", "4c", 0, 0.1906, 0.25], ["Pd", "4c", 0, 0.5744, 0.25], ["Pd", "8g", 0.1961, 0.7723, 0.25], ["In", "8e", 0.2936, 0, 0]]}}, "values": {"formation_energy_eV_per_atom": -0.648, "energy_above_hull_meV_per_atom": 59, "cohesive_energy_eV_per_atom": 3.84, "band_gap_eV": 0.0, "states_at_fermi_level_per_eV_per_atom": 0.32, "unenhanced_sommerfeld_coefficient_mJ_per_K2_per_mol_of_atoms": 0.76, "density_g_per_cm3": 8.11, "volume_Å3_per_atom": 23.42, "magnetic_order": "none", "dimensions_of_bonding": 3, "is_polar": false, "nearest_neighbours_Å": {"Pd–In": 2.7, "Pd–Pd": 2.75, "Ba–Pd": 3.35}, "neighbours": {"Ba": "11 Pd (9 at 3.35 to 3.67 and 2 at 4.26 Å) and 8 In (4 at 3.80 and 4 at 3.91 Å)", "Pd1": "4 Pd (2 at 2.75 and 2 at 3.23 Å), 4 In at 2.77 Å and 3 Ba (1 at 3.35 and 2 at 3.58 Å)", "Pd2": "4 In (2 at 2.70 and 2 at 2.79 Å), 3 Pd (1 at 2.75 and 2 at 3.18 Å) and 4 Ba (1 at 3.37, 2 at 3.67 and 1 at 4.26 Å) [2 more Pd at 4.24 to 4.30 Å]", "In": "6 Pd (2 at 2.70, 2 at 2.77 and 2 at 2.79 Å), 2 In at 2.95 Å and 4 Ba (2 at 3.80 and 2 at 3.91 Å)"}, "lowest_mixture_of_other_formulas": [{"formula": "BaPd2In", "space_group": "Pmmn", "share_of_atoms": 0.462, "formation_energy_eV_per_atom": -0.701, "structure_is_from": "OQMD"}, {"formula": "Pd13In9", "space_group": "P-3m1", "share_of_atoms": 0.282, "formation_energy_eV_per_atom": -0.588, "structure_is_by_analogy": true}, {"formula": "BaPd2In2", "space_group": "P4/nmm", "share_of_atoms": 0.256, "formation_energy_eV_per_atom": -0.68, "structure_is_from": "Alexandria"}], "energy_above_that_mixture_meV_per_atom": 16}, "notes_on_the_results": {"notes": ["The crystal lies 59 meV per atom above another structure of this formula, one from our own calculations in space group P6mm. That structure has a formation energy of −0.707 eV per atom and 22.0 Å³ per atom, and is listed with 6 atoms in its primitive cell. On its own mesh of k-points, that structure's gap is zero in r²SCAN.", "No lower state came from starting with parallel spins."]}, "run_times": {"relaxation_and_ground_state": ["The learned potential PET-MAD, first guess at the structure, which DFT may not use (12 atoms): 10 s on 4 vCPUs (AMD EPYC).", "r²SCAN single point, 4 runs (12 atoms): from 15 s (120 k-points, light settings) to 29 s (36 k-points, spin-polarised) on 4 vCPUs (Intel Xeon), summing to 90 s.", "r²SCAN single point (12 atoms, 336 k-points): 7 s on 16 vCPUs (AMD EPYC).", "r²SCAN relaxation (12 atoms, 160 k-points, 6 steps): 21 s on 16 vCPUs (Intel Xeon).", "r²SCAN single point with band energies (12 atoms, 180 k-points, bands at 137 k-points): 20 s on 16 vCPUs (Intel Xeon).", "Together these used 19 vCPU-minutes."]}}